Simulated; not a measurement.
{"film": "amorphous In–Zn oxide (In:Zn = 5:1)", "defect": "two H in an oxygen vacancy", "method": "Plane-wave PAW DFT in VASP 6.6.1, with the potentials In_d, Ga_d_GW, Zn, O and H, at 450 eV, in a periodic amorphous cell of about 72 metal atoms, made self-consistent at the one k-point (¼, ¼, ¼). Each run begins with a rough one in PBEsol, which in a charged cell gives a BRMIX warning, as it starts from neutral atoms. Every run is a single point at a structure that r²SCAN relaxed in our DFT code, in a cell that a learned potential had quenched. A defect's structure is a minimum from a search about one site. It needn't be the lowest there, nor its charge the stable one. The cell has one defect for about 100 O, and a uniform background cancels any charge. Its O are matched to the perfect film's by the least movement, which also names any vacant site, and a distance from the defect is from the nearest of that site and its H. r²SCAN and LAK are meta-GGAs, and HSE06 is a screened hybrid. A shift is a core electron's binding energy, as XPS sees it, less its element's mean in the perfect cell. An initial-state shift has no hole, and is that of the depth of r²SCAN's 1s level, for the metals too. A shift with the hole comes from the cost in total energy of taking an electron from one atom's O 1s, In 3d, Ga 2p or Zn 2p shell and out of the cell, while the valence electrons relax, without spin, and the atoms and the other core electrons are held. That cost less the 1s level's depth is set against its mean over eight O, or two atoms of that metal, drawn at random from the perfect cell, and the difference is added to the initial-state shift. A defect's cell is aligned with the perfect one on the levels of the half of the atoms that lie furthest from the defect. The atoms described are any hydroxyl's O, the nearest metal to any H on metal and, where electrons are trapped, the nearby metal or pair of metals whose spheres gain most s electrons in r²SCAN. Beside an H, those must also match the metals that hold the electrons in our DFT code. If that leaves no O or no metal, the most changed one is added, which is that within 4 Å whose 1s level the defect moves most, up or down. In, Ga and Zn count as bonded to O within 2.65, 2.35 and 2.5 Å, and to H within 2.45, 2.2 and 2.25, and H to O within 1.3.", "film's_making": "The film is modelled by 7 cubic, periodic and stoichiometric cells of 174 atoms, with no surface and no hydrogen of their own. A learned potential cooled each from a melt, at 30 K/ps from 1,900 to 700 K, at no pressure. Most compositions were cooled more slowly, but those like this one then tend to crystallise. 1 more of this film's cells was dropped for beginning to crystallise. r²SCAN relaxed the cells to zero pressure, though a cube keeps a shear stress of about 1 GPa, and aged them: it put a vacancy (neutral, and +2) or a proton at each O, or a hydride beside each metal atom, relaxed, undid that and relaxed again, and kept any form that was over 0.04 eV lower with no O–O or metal–metal bond. A wider search can still find lower ones. A sputtered or ALD film isn't made so, and its structure may differ.", "known_errors": "An initial-state shift can have the wrong sign beside a defect: in our first 450 or so defects, r²SCAN's hole added 0.4 to 1.0 eV at a hydroxyl, and took 0.3 to 1.0 eV from a metal with trapped electrons, 0.2 ± 0.1 from a hydride's metal and 0.1 ± 0.2 from an O beside a vacancy. Beside a charged defect that was alone, with no free carriers, the shifts would be roughly 0.2 eV higher for each positive charge and lower for each negative one, which can be 100% of them, and that isn't added. The few drawn atoms leave the zero of the shifts with a hole unsure by about 0.04 eV, or 8% of a shift of 0.5 eV. In five defects' cells, a cutoff of 600 eV or four k-points moved r²SCAN's shifts by at most 0.01 eV, or 2% of their mean size. Between gases, such shifts were within about 5% of those of PySCF with all electrons, though each metal had only two or three gases. No larger cell was tried, and no second code has repeated a film.", "lab_check": "Against hydroxyls' measured O 1s shifts in eight crystalline hydroxides and oxyhydroxides, r²SCAN's were 14% (0.16 eV) off on average, mostly too small, which passes our bar of 25%. LAK's and HSE06's were 12% off. In amorphous InGaZnO₄, ZnGa₂O₄ and ZnAl₂O₄, seven separations of O 1s from a metal's line, less the same in that metal's own oxide, were 92% (0.23 eV) off in r²SCAN, which misses that bar, though the sources themselves scatter by 0.1 to 0.3 eV. The shifts of metal–metal bonds in GaSe and InSe had the right sign and were 33% too small, but are too few for a test. No shift at a vacancy or a hydride was checked.", "series": "XPS shifts: pairs of H in oxygen vacancies in amorphous In–Zn oxide (In:Zn = 5:1)", "cell": {"name": "cell 2, site 81", "atoms_with_no_defect": "In60 Zn12 O102", "side_Å": 13.31, "film's_density_g/cm³": 6.63}, "charge": "0", "hydrogen_is": "two H on metals", "metals_about_the_vacant_site_in_the_perfect_film": "In3", "atoms_within_4_Å_of_the_defect_or_described_below,_by_their_numbers_in_this_cell,_xyz_in_Å": "the vacant site: -0.55 1.45 -0.83; H 173: 0.00 0.00 0.00; H 174: -0.39 1.85 -1.30; In 57: -1.10 0.77 1.25; In 30: 0.66 0.30 -1.97; In 45: 0.88 2.84 -0.09; In 4: 0.23 -1.97 0.56; In 17: -1.42 3.85 -1.94; O 92: 0.51 -1.77 -1.56; O 151: -1.11 3.75 0.20; O 98: -1.07 -1.15 2.02; O 119: -0.09 1.01 -3.76; O 144: 0.83 4.09 -1.97; O 152: 2.23 1.27 -0.93; O 85: 2.05 -1.27 1.40; O 134: 0.51 2.04 1.85; O 131: -2.89 0.16 0.20; O 96: -2.84 2.43 -2.76; In 47: -3.67 0.76 -1.62; O 168: -1.79 -2.83 -0.08; O 140: -2.39 -0.43 -2.91; In 11: 3.48 0.23 0.52; O 110: -2.33 2.09 2.25; In 2: -2.11 1.15 -4.44; Zn 60: 1.41 1.90 -4.57; In 24: -1.59 -2.58 -2.27; In 10: -3.24 -1.73 0.97; O 137: -1.26 4.71 -3.81; In 40: -3.44 3.53 0.85; O 113: 2.54 3.97 0.41", "atoms": [{"line": "O 1s of atom 92", "is": "the most changed O within 4 Å", "neighbours_(and_how_many_O_each_metal_has)": "In at 2.12 Å (4 O), In at 2.14 Å (5 O), In at 2.29 Å (6 O), In at 2.36 Å (6 O)", "from_the_defect_Å": 2.42, "in_the_perfect_film": "In at 2.09 Å (5 O), In at 2.11 Å (5 O), In at 2.35 Å (6 O), In at 2.39 Å (6 O)", "moved_from_there_Å": 0.15, "initial-state_shift_in_r²SCAN_eV": 0.44, "of_which_the_change_from_the_perfect_film_eV": -0.18, "shift_with_the_hole_eV": {"r²SCAN": 0.26, "LAK": 0.28, "HSE06": 0.28}}, {"line": "In 3d of atom 57", "is": "the nearest metal to an H on metal", "neighbours": "O at 2.06, 2.07, 2.13 and 2.16 Å; H at 1.83 Å; nearest metal Zn at 3.04 Å", "from_the_defect_Å": 1.83, "in_the_perfect_film": "O at 2.06, 2.09, 2.10, 2.14 and 2.16 Å; nearest metal Zn at 3.06 Å", "moved_from_there_Å": 0.23, "initial-state_shift_in_r²SCAN_eV": 0.15, "of_which_the_change_from_the_perfect_film_eV": 0.29, "shift_with_the_hole_eV": {"r²SCAN": 0.0, "LAK": -0.02, "HSE06": 0.01}}, {"line": "In 3d of atom 30", "is": "the nearest metal to an H on metal", "neighbours": "O at 2.07, 2.12, 2.12 and 2.28 Å; H at 1.98 and 2.10 Å; nearest metal Zn at 3.14 Å", "from_the_defect_Å": 1.98, "in_the_perfect_film": "O at 2.07, 2.09, 2.11, 2.11 and 2.23 Å; nearest metal Zn at 3.10 Å", "moved_from_there_Å": 0.12, "initial-state_shift_in_r²SCAN_eV": 0.51, "of_which_the_change_from_the_perfect_film_eV": 0.49, "shift_with_the_hole_eV": {"r²SCAN": 0.27, "LAK": 0.27, "HSE06": 0.29}}], "other_atoms_within_4_Å": {"columns": "the atom (and its neighbours), its distance from the defect in Å, its initial-state shift in r²SCAN, and the change in that from the perfect film, in eV", "rows": ["In 45 (5 O and 1 H, was 6 O) 2.01 0.16 0.29", "In 4 (5 O and 1 H, was 5 O) 2.06 0.10 -0.01", "In 17 (5 O and 1 H, was 5 O) 2.34 0.02 -0.10", "O 151 (In4) 2.52 0.01 0.11", "O 98 (In4, was In3) 2.56 -0.14 -0.15", "O 119 (In3Zn) 2.61 0.17 0.02", "O 144 (In3Zn) 2.63 -0.13 -0.11", "O 152 (In3Zn) 2.71 0.47 0.16", "O 85 (In3Zn) 2.79 0.16 -0.03", "O 134 (In3Zn) 2.80 0.11 0.14", "O 131 (In3) 2.86 0.03 0.09", "O 96 (In4) 2.92 -0.01 -0.09", "In 47 (5 O) 3.28 0.03 -0.02", "O 168 (In4) 3.35 0.03 -0.02", "O 140 (In3Zn) 3.35 -0.49 0.01", "In 11 (6 O) 3.52 0.04 0.03", "O 110 (In3Zn) 3.61 0.32 -0.07", "In 2 (6 O) 3.65 -0.36 0.01", "Zn 60 (4 O) 3.73 0.08 0.06", "In 24 (6 O) 3.79 -0.02 -0.14", "In 10 (6 O, was 5 O) 3.80 0.27 0.02", "O 137 (In2Zn) 3.90 -0.49 0.03", "In 40 (7 O, was 6 O) 3.93 0.69 0.11", "O 113 (In3) 3.99 0.00 0.01"]}, "initial-state_shifts_in_r²SCAN_of_the_cell's_101_O": {"mean_change_from_the_perfect_film_of_the_15_within_4_Å_eV": -0.01, "greatest_eV": {"here": 0.68, "at_the_same_sites_in_the_perfect_film": 0.62}, "number_over_+0.8_eV": {"here": 0, "at_the_same_sites_in_the_perfect_film": 0}}, "mean_seconds_for_one_hole_on_16_vCPUs,_with_the_last_two_starting_from_r²SCAN's_orbitals": {"the start in PBEsol": 264, "r²SCAN": 379, "LAK": 553, "HSE06": 2513}, "run_times": ["r²SCAN ground state, with core levels and field gradients, in VASP, 2 runs (174 to 175 atoms): 627 to 899 s each on 16 vCPUs (AMD EPYC).", "single points with a core hole in r²SCAN, then LAK, then HSE06, in VASP, 3 runs (175 atoms): 3,434 to 4,109 s each on 16 vCPUs (AMD EPYC, Intel Xeon).", "LAK ground state, with core levels and field gradients, in VASP (175 atoms): 910 s on 16 vCPUs (AMD EPYC).", "HSE06 ground state, with core levels and field gradients, in VASP (175 atoms): 3,468 s on 16 vCPUs (Intel Xeon)."]}